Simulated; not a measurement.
{"formula": "Y2WO6", "space_group": "P2_12_12_1", "property": "orbital make-up of the electronic states", "method": {"name": "r²SCAN, with Löwdin's projections of the states", "program": "our DFT code", "known_error": "In our tests on 61 crystals, our DFT code and VASP agreed within 0.05 eV on a centre and 1 point on a share nine times in ten, but another choice of orbitals often changes a share by 10 to 60% of itself, and typically moves a centre by 0.1 eV, or by 0.3 for an early metal's d and 0.7 for a metal's p."}, "notes": ["Our DFT code projects the states on free atoms' orbitals, made orthogonal by Löwdin's method, and our own script averages over energy, so counts and shares are approximate.", "A shell's centre is the mean energy of the middle 80% of its filled states, over all its element's atoms, and its marks are the means around their 10% and 90% points. Its count includes its share of the bonds, so a formally empty shell has one too.", "What a shell has below the lowest energy that is counted, as in the 2s bands of N, O and F, is left out, so its count can be short.", "Energies are from the valence-band top, and states are counted down to −12 eV. A shell may have gaps between its marks, so its centre is a mean and needn't be a level. Weight in a distant band can pull a mark far out, and the centre too.", "The shares of the highest filled and the lowest empty state are means over any states that are degenerate with them. Those within 0.3 eV can differ, since a flatter band nearby can outweigh that state.", "The rest of the states lies in shells that aren't named, such as most elements' outer s, or in no orbital, as between the atoms. Most metals' empty p shells aren't projected on, so their neighbours' counts and shares take in part of that weight.", "The d shell of Y is wide enough to take in part of the neighbours' states, so its weight in the filled states can be too high.", "These states are calculated without spin–orbit coupling, which would split W 5d.", "The remaining notes are on the crystal's structure and ground state.", "A real form can lie above another if it is made at high pressure or temperature. DFT can also misrank two forms, as r²SCAN puts rutile above anatase, and hcp Co above bcc.", "In a wide-gap oxide of Ti, V, Nb, Ta, Mo or W, the gap in r²SCAN is typically 0 to 15% below the measured edge of absorption, by our tests."], "caution": "The crystal's structure or ground state is in some doubt; see the notes after the results.", "values": {"filled_shells": {"Y 4d": {"electrons_per_atom": 1.1, "centre_eV": -2.61, "lower_mark_eV": -4.5, "upper_mark_eV": -0.7}, "W 5d": {"electrons_per_atom": 3.0, "centre_eV": -4.14, "lower_mark_eV": -4.7, "upper_mark_eV": -2.7}, "O 2p": {"electrons_per_atom": 4.9, "centre_eV": -2.01, "lower_mark_eV": -4.3, "upper_mark_eV": -0.4}}, "shares_within_0.3_eV_of_the_valence_band_top_percent": {"O 2p": 95, "Y 4d": 3, "W 5d": 1, "the rest": 2}, "shares_within_0.3_eV_of_the_conduction_band_bottom_percent": {"W 5d": 64, "O 2p": 23, "Y 4d": 8, "the rest": 5}, "shares_of_the_highest_filled_state_percent": {"O 2p": 96, "Y 4d": 2, "the rest": 1}, "shares_of_the_lowest_empty_state_percent": {"W 5d": 66, "O 2p": 17, "Y 4d": 13, "the rest": 4}}, "structure": {"cell": {"a": 5.231, "b": 8.58, "c": 20.807}, "sites": [["Y", "4a", 0.0082, 0.2478, 0.3006], ["Y", "4a", 0.0427, 0.0859, 0.0652], ["Y", "4a", -0.0399, 0.2448, 0.568], ["Y", "4a", 0.0887, 0.1042, 0.8346], ["W", "4a", 0.0142, 0.4773, 0.811], ["W", "4a", 0.0675, 0.4813, 0.0569], ["O", "4a", 0.1023, 0.817, 0.4014], ["O", "4a", 0.1226, 0.8267, 0.633], ["O", "4a", 0.1791, 0.6218, 0.753], ["O", "4a", 0.2861, 0.6207, 0.0025], ["O", "4a", 0.1785, 0.1091, 0.3804], ["O", "4a", 0.2722, 0.5545, 0.8711], ["O", "4a", 0.2262, 0.3181, 0.7784], ["O", "4a", 0.2544, 0.9717, 0.7503], ["O", "4a", 0.2405, 0.3249, 0.016], ["O", "4a", 0.1851, 0.0457, 0.502], ["O", "4a", 0.208, 0.1263, 0.6407], ["O", "4a", 0.2928, 0.5482, 0.1212]], "relaxed_in": "r²SCAN", "starting_structure": "a calculated one from the Alexandria database"}, "ground_state": {"method": "r²SCAN", "program": "our DFT code", "energy_above_hull_meV_per_atom": 25, "magnetic_order": "none"}, "notes_on_the_results": {"notes": ["The remaining notes are on the crystal's structure and ground state.", "The crystal's relaxation moved far from the starting structure.", "The crystal lies 25 meV per atom above another structure of this formula, one from the Materials Project in space group P2/c."]}, "run_times": {"this_property": ["Our DFT code, r²SCAN single point with density of states (72 atoms, 45 k-points, 231-point k-mesh for the density of states): 13 min on 16 vCPUs (Intel Xeon)."]}}